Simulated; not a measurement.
{"formula": "Ca2HfVO6", "space_group": "C2/m", "property": "magnetic ground state among collinear orders", "method": {"name": "r²SCAN+U (U = 1 eV on V)", "program": "dft", "known_error": "On oxides and halides with a U in our tests, it told rightly whether a magnet has a net moment or is an antiferromagnet in 158 of 184, missed measured ordered moments by 0.3 μB on average, and gave an order to 10 of 11 that really have none. Its competing phases and elements may have used any of our builds. Put on one zero, their energies agreed within 0.13 meV per atom in nine of ten, but about one magnetic run in fifty ended in another state."}, "notes": ["The moments are spins alone, and a site's is that within a sphere whose radius is about 0.4 of its atom's shortest bond.", "A label such as O1 counts that element's sites, in the structure's order.", "The values with spin–orbit coupling rest on a further run, with no atom moved and the spins started along c. All the others leave it out.", "A U can give moments to a compound with one d electron that really has none, as it does the metal SrVO₃, and VO₂, whose ions really pair."], "caution": "Some of these results are doubtful; see the notes after them.", "structure": {"cell": {"a": 9.426, "b": 5.572, "c": 5.546, "beta": 125.71}, "sites": [["Ca", "4i", 0.2487, 0, 0.7293], ["Hf", "2a", 0, 0, 0], ["V", "2d", 0, 0.5, 0.5], ["O", "4i", 0.2641, 0, 0.1687], ["O", "8j", 0.0533, 0.255, 0.3095]], "relaxed_in": "r²SCAN+U (U = 1 eV on V)", "starting_structure": "a calculated one from the Alexandria database"}, "values": {"magnetic_order": "antiferromagnetic", "kind_of_order_is_decided_in_this_method": true, "net_moment_μB_per_formula_unit": 0.0, "site_moments_μB": {"V": [0.78, -0.78], "O1": [0.03, -0.03]}, "with_spin_orbit": {"sizes_of_spin_moments_μB": {"V": 0.78}}, "without_it_on_the_same_k_points": {"sizes_of_spin_moments_μB": {"V": 0.78}}, "list_of_orders": [{"order": "the ground state's order (spins opposed in half of the V–V pairs at 5.47 Å, half at 5.50 Å and all at 5.55 Å)", "energy_meV_per_magnetic_atom": -6.2}, {"order": "spins opposed in half of the V–V pairs at 5.47 Å, half at 5.50 Å and none at 5.55 Å", "energy_meV_per_magnetic_atom": -4.4}, {"order": "spins opposed in none of the V–V pairs at 5.47 Å, all at 5.50 Å and all at 5.55 Å", "energy_meV_per_magnetic_atom": -2.1}, {"order": "spins opposed in all of the V–V pairs at 5.47 Å, none at 5.50 Å and all at 5.55 Å", "energy_meV_per_magnetic_atom": -1.5}, {"order": "parallel spins", "energy_meV_per_magnetic_atom": 0}]}, "ground_state": {"method": "r²SCAN+U", "program": "dft", "energy_above_hull_meV_per_atom": 40}, "notes_on_the_results": {"notes": ["By their coarse meshes of k-points, the list's energies can be several meV off.", "Spins are opposed in half of the V–V pairs at 5.47 Å and in half at 5.50 Å. The spins form alternating (1 1 −1) layers, 3.9 Å apart.", "This is the lowest state found from seven collinear starts. The list's distances and energies, per V, are from rougher runs with fewer k-points, on the structure relaxed from parallel spins. With the full k-points, and relaxed only where that promised a gain, this state lies 6.2 meV per V below parallel spins. Relaxing this order promised next to no gain, so its structure is the one to which the parallel start relaxed. The list leaves out further states, from +1.2 up.", "The electrons with a U may settle in several states, and this is the lowest that a search found in this cell."]}}